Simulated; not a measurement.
{"formula": "Pd3CuAs", "space_group": "P2_1/m", "property": "Bader charges", "method": {"name": "r²SCAN, with Bader's analysis of the density", "program": "our DFT code", "known_error": "In our tests on over 100 crystals, our DFT code's and VASP's mean charges of an element differed by 0.01 e in the median, and by about 0.3 e at most, in perchlorates, where our DFT code's match a calculation with all the electrons."}, "notes": ["Sites are numbered by element in the order of the structure's list, and are given only where an element's atoms differ by 0.05 e or more.", "A Bader charge is not an oxidation state: in a salt it's usually smaller, and in an alloy it also counts how the atoms share the space.", "Our own script averages the atoms' charges, and gives any maximum of the density on a bond between two like atoms of a non-metal or metalloid to those atoms.", "Electrons between the atoms, as in an electride, count as an atom's unless the density has a maximum there."], "structure": {"cell": {"a": 5.428, "b": 4.192, "c": 6.682, "beta": 106.43}, "sites": [["Pd", "2e", 0.1766, 0.25, 0.0328], ["Pd", "2e", 0.3292, 0.25, 0.4683], ["Pd", "2e", 0.7803, 0.25, 0.2774], ["Cu", "2e", 0.5406, 0.25, 0.8706], ["As", "2e", 0.874, 0.25, 0.689]], "relaxed_in": "r²SCAN", "starting_structure": "a calculated one from the Alexandria database"}, "values": {"mean_charges_e": {"Pd": -0.12, "Cu": 0.22, "As": 0.13}, "charges_of_unlike_sites_e": {"Pd1": -0.15, "Pd2": -0.12, "Pd3": -0.09}, "mean_basin_volumes_Å3": {"Pd": 15.7, "Cu": 11.3, "As": 14.7}}, "ground_state": {"method": "r²SCAN", "program": "our DFT code", "energy_above_hull_meV_per_atom": 65, "magnetic_order": "none"}, "run_times": {"this_property": ["Our DFT code, r²SCAN single point with Bader charges (10 atoms, 588 k-points): 12 s on 16 vCPUs (AMD EPYC)."]}}